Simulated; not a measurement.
{"material": "amorphous Zr₅₉Si₄₁ oxide", "nominal_atomic_percent": {"O": 66.67, "Si": 13.67, "Zr": 19.67}, "how_its_cells_were_made": "The learned potential PET-MAD-S 1.6 cooled 6 melts of about 102 atoms (starting temperature 3800 to 4300 K) at 84 to 94 K/ps, with its pressure corrected to DFT's, to 45% of their starting temperature, and then to 300 K in a few ps. VASP, in r²SCAN+rVV10 without spin, then relaxed each glass's atoms and volume at 0 K. Springs kept the hot anions from pairing. So fast a quench leaves more disorder than a real glass has, and the composition may really crystallise or unmix.", "cell": "Number 5 of 6. One cell's values scatter about the glass's.", "atoms_in_the_cell": {"O": 68, "Si": 14, "Zr": 20}, "structure": {"method": "A learned potential's quench, last relaxed in r²SCAN+rVV10 by our DFT code.", "cubic_cell_side_angstrom": 11.1, "positions_angstrom": {"O": [[6.03, 4.14, 10.79], [3.72, 10.58, 10.49], [6.12, 0.52, 11.08], [7.89, 7.41, 4.7], [7.85, 5.13, 5.78], [4.23, 7.91, 9.1], [10.03, 2.02, 10.1], [4.0, 1.94, 0.58], [5.61, 3.45, 8.15], [4.8, 10.63, 7.4], [2.15, 7.09, 3.91], [1.2, 3.68, 8.71], [10.29, 6.94, 0.38], [6.87, 2.63, 5.84], [1.45, 9.68, 4.11], [10.4, 1.4, 1.44], [10.0, 5.13, 7.57], [5.16, 4.66, 5.81], [8.55, 4.8, 10.42], [0.0, 11.05, 6.18], [4.56, 10.67, 1.86], [6.18, 6.31, 8.1], [1.95, 5.35, 6.24], [1.87, 2.06, 6.5], [2.6, 6.99, 11.07], [0.03, 8.99, 1.93], [1.1, 0.97, 8.77], [8.9, 0.02, 10.93], [10.5, 2.48, 7.45], [6.43, 8.8, 6.12], [9.64, 9.89, 4.41], [4.21, 9.62, 4.98], [1.95, 9.88, 7.6], [2.94, 3.57, 4.5], [5.29, 6.78, 4.14], [1.51, 2.68, 2.25], [9.51, 4.84, 1.87], [4.38, 2.14, 6.17], [3.79, 5.31, 8.91], [6.04, 8.85, 11.08], [0.28, 8.36, 6.25], [3.06, 4.26, 0.23], [9.94, 3.96, 4.74], [0.87, 5.72, 1.94], [8.94, 1.29, 5.19], [0.13, 4.68, 10.78], [4.65, 7.32, 1.64], [3.56, 1.87, 8.94], [0.83, 10.0, 10.77], [1.55, 0.13, 1.89], [7.55, 0.03, 2.84], [6.98, 6.06, 2.18], [4.24, 6.88, 6.6], [7.99, 2.37, 0.82], [0.06, 1.06, 3.86], [7.64, 3.57, 3.2], [8.65, 8.88, 0.91], [1.07, 6.73, 8.67], [8.24, 3.41, 8.24], [2.95, 1.06, 4.21], [6.38, 11.02, 5.12], [10.6, 6.42, 4.97], [2.58, 8.94, 1.59], [10.42, 9.77, 8.26], [9.68, 7.37, 2.9], [5.18, 2.32, 3.05], [3.71, 5.11, 2.81], [6.57, 8.7, 2.75]], "Si": [[5.51, 3.23, 6.52], [0.45, 9.76, 7.05], [0.59, 1.4, 2.4], [10.19, 0.3, 4.89], [5.37, 10.06, 6.01], [4.51, 6.63, 8.18], [10.71, 5.48, 1.0], [0.98, 2.32, 7.82], [4.61, 0.44, 0.49], [2.99, 2.21, 5.35], [9.23, 1.54, 0.35], [1.24, 9.79, 1.2], [9.83, 8.04, 1.45], [5.92, 7.18, 2.67]], "Zr": [[3.24, 11.08, 8.52], [0.36, 6.27, 6.86], [3.41, 5.61, 4.98], [3.44, 3.16, 2.34], [10.08, 3.91, 9.17], [3.17, 10.32, 3.49], [4.16, 8.52, 11.02], [7.13, 10.15, 1.01], [8.93, 3.23, 6.2], [6.42, 6.6, 5.88], [7.03, 4.68, 9.1], [7.6, 9.45, 4.34], [1.92, 5.52, 9.9], [9.0, 5.56, 4.03], [2.66, 6.58, 2.0], [7.58, 4.28, 1.28], [10.65, 11.04, 9.69], [0.22, 8.14, 4.12], [6.89, 1.77, 3.83], [4.26, 3.33, 10.03]]}}, "density": {"method": "The volume that VASP's r²SCAN+rVV10 gave after the learned potential's quench.", "known_error": "It was 4% from the measured density (root mean square) in 45 oxide glasses and dense films.", "g_per_cm3": 4.01}, "thermal_conductivity": {"method": "Calculated by the harmonic theory of Allen and Feldman, in r²SCAN+rVV10 without spin, by our plane-wave PAW DFT code. That relaxed the cell's atoms again at its volume, to 0.003 eV/Å, and found its force constants by perturbation theory, at 500 eV and Γ. They were interpolated to 4×4×4 wavevectors, with the long-ranged forces of the Born charges. A mode's diffusivity sums its couplings to the others by the heat flux, and we gave that sum's delta function a Gaussian's standard deviation of 1.2 meV, which is four spacings of the lower half of the modes. The modes have Bose–Einstein statistics, and the structure is frozen at every temperature. Anharmonicity, the long free paths of sound waves, any electrons' heat and a film's interfaces are left out.", "known_error": "It usually reads low, and it failed its check on films. For about 55 bulk oxide glasses at room temperature, it gave a median 0.8 of the measured value, and 0.65 to 1.1 for eight in ten. About a quarter of those were measured as diffusivities, which we multiplied by our own heat capacities. For 19 oxide and nitride films the median was 0.8 too, but that range was 0.5 to 1.6, and it predicted the changes between one laboratory's films no better than assuming none. In–Zn and In–Ga–Zn oxides read 0.45 to 0.75, and no oxide of Hf or Zr could be checked. Other temperatures are nearly unchecked, and the cold values can be much lower still, as Si₃N₄'s was at 100 K.", "at_300_k_w_per_m_k": 0.799, "along_x_y_and_z_at_300_k_w_per_m_k": [0.802, 0.753, 0.842], "by_temperature_w_per_m_k": {"100 K": 0.413, "150 K": 0.564, "200 K": 0.669, "250 K": 0.744, "300 K": 0.799, "400 K": 0.87, "500 K": 0.913, "600 K": 0.939}}, "dielectric_response": {"method": "Perturbation theory in r²SCAN+rVV10 by our DFT code, on a shifted 2×2×2 mesh, with the ions' part from the harmonic modes at Γ. One soft mode can dominate that part in a cell.", "known_error": "These weren't themselves checked against measurements. In 356 oxide cells both constants were a median 2% above those of a method in VASP, whose static constant erred by about 25% against measured oxides. That one was 1.6 to 1.8 times too high for five of nine films with much La or Zr, and only 0.4 to 0.6 of the four highest measured constants, those of Nb₂O₅, SrTa₂O₆, LaLuO₃ and a bismuth borate.", "electronic_dielectric_constant": 3.48, "static_dielectric_constant": 13.5, "mean_born_charges_e": {"O": -2.17, "Si": 3.56, "Zr": 4.88}}, "run_times": ["r²SCAN+rVV10 relaxation, perturbation theory with a field and Allen–Feldman sums in our DFT code (102 atoms): 417 s on 16 vCPUs (AMD EPYC)."]}